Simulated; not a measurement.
{"material": "amorphous Ba₀.₉Al₀.₁O₁.₀₅ on 3C-SiC", "family": "amorphous insulators on silicon, germanium and other cubic channels", "design": {"channel": "3C-SiC", "host": "Ba", "guest": "Al", "share": 0.1, "nitrogen": 0}, "what": "one periodic stack of amorphous Ba₀.₉Al₀.₁O₁.₀₅ and 3C-SiC(001), with two interfaces", "formula": "Al4Ba32C60O58Si70", "method": "A stack is periodic, with two abrupt interfaces on 3C-SiC(001), and has no native oxide, interlayer, hydrogen or fixed charge. Both of the channel's faces end in Si. The insulator has just enough extra anions to take the electrons of the faces' cut bonds. The insulator was melted and quenched between the faces by the learned potential PET-MAD, with every mass set to 25 u, under restraints that keep the channel whole, its back bonds free of anions, the anions apart and the film unpolarised. Then r²SCAN relaxed it for up to about eight steps at one k-point, with the channel's inner planes held, and lined up the two sides by the potentials at their atoms. The insulator's edges are medians over 6 cells of the glass alone, which PET-MAD quenched and r²SCAN relaxed. They are from PBE0 with 1/ε∞ of exact exchange, in one snapshot of PET-MAD's zero-point and 300 K vibrations. The channel's edges are HSE06's at r²SCAN's lattice, with the valence edge raised as spin–orbit coupling raises r²SCAN's. The code is our DFT code, but for the channel's lattice and spin–orbit shift and the glass's ε∞, which are VASP's.", "check_against_measurements": {"summary": "This method failed its check, against internal photoemission from one group on 12 channels and photoemission from seven groups on silicon. Between channels, a change in the insulator's conduction edge over the channel's valence edge was 0.68 eV off (root mean square), where 0.5 was allowed and predicting no change gives 0.70. A change of insulator was 0.69 eV off for electrons, against 0.64, and 0.87 for holes, against 0.92. Without silica, both were about twice as far off as predicting no change. Against internal photoemission, the conduction edges of insulators other than silica lay 0.5 eV too low on silicon, on average, and 0.5 eV too high on germanium. Barriers for holes were 0.7 eV too high on average, and Al₂O₃'s and HfO₂'s on silicon 0.9 to 2.3 eV too high. Nine of the alloy channels weren't compared, SiGe among them. The channel's gap, which the barrier for electrons subtracts, is unchecked, as are the density, the permittivity and the bonds.", "properties": {}}, "caveats": ["The potential feels no long-range field, and it sets where the ions near the interface end up, and so the interface's dipole. Melting eight pairs again in r²SCAN moved their mean barriers by up to 0.7 eV, and the standard errors leave that out.", "A stack has a gap if r²SCAN gives it over 0.3 eV at its one k-point. The others are averaged in, and the mean is unsound if they are the majority.", "By our own rule, a cell is partly crystallised if its cations' strongest Bragg peak is over half a perfect crystal's. Glassy ones have 0.15 to 0.4 of it, and some lie between.", "The hybrid's gaps of these glasses can miss those of real films by about 2 eV either way. Silica's is 9.9 eV against a measured 8.9 (Afanas'ev and Stesmans, 2000)."], "this_stack": {"electron_barrier_ev": 1.92, "hole_barrier_ev": -0.029, "r2scan_gap_at_one_k_point_ev": 1.696}, "mean_of_all_stacks": {"electron_barrier_ev": 1.633, "hole_barrier_ev": 0.257, "percent_with_a_gap": 100.0}, "partly_crystallised": false, "strongest_bragg_peak_of_the_cations": 0.271, "mean_atom_of_the_channel_faces": {"bonds_to_insulator_anions": 2.0, "bonds_to_insulator_cations": 0.0, "bonds_along_the_face": 0.0, "share_with_under_four_bonds": 0.0}, "largest_force_left_ev_angstrom": 0.084, "quench_ps": 13.8, "structure_from_learned_potential": {"lattice_angstrom": [[8.708, 4.354, 0.0], [-4.354, 8.708, 0.0], [0.0, 0.0, 35.713]], "sites_fractional": [["Si", 0.9881, 0.9949, 0.3612], ["Si", 0.2701, 0.1051, 0.3719], ["Si", 0.2041, 0.4025, 0.3637], ["Si", 0.4952, 0.4995, 0.3641], ["Si", 0.4247, 0.8097, 0.3711], ["Si", 0.7148, 0.903, 0.3591], ["Si", 0.6344, 0.2024, 0.3697], ["Si", 0.9146, 0.3056, 0.361], ["Si", 0.7804, 0.593, 0.3608], ["Si", 0.066, 0.6918, 0.3708], ["C", 0.2488, 0.2489, 0.3359], ["C", 0.3501, 0.9554, 0.341], ["C", 0.4473, 0.655, 0.3369], ["C", 0.5525, 0.3448, 0.3376], ["C", 0.6577, 0.0569, 0.3343], ["C", 0.7496, 0.7472, 0.3318], ["C", 0.8488, 0.4495, 0.3326], ["C", 0.952, 0.1503, 0.3329], ["C", 0.0447, 0.8416, 0.3357], ["C", 0.1452, 0.5551, 0.3373], ["Si", 0.103, 0.2, 0.3036], ["Si", 0.2016, 0.8978, 0.3068], ["Si", 0.2972, 0.6042, 0.3059], ["Si", 0.4016, 0.2963, 0.3057], ["Si", 0.4989, 0.0043, 0.3064], ["Si", 0.5956, 0.7003, 0.3037], ["Si", 0.6975, 0.3973, 0.304], ["Si", 0.8018, 0.1024, 0.3029], ["Si", 0.9007, 0.7972, 0.3031], ["Si", 0.0007, 0.5021, 0.304], ["C", 0.15, 0.05, 0.2743], ["C", 0.45, 0.15, 0.2743], ["C", 0.35, 0.45, 0.2743], ["C", 0.65, 0.55, 0.2743], ["C", 0.55, 0.85, 0.2743], ["C", 0.85, 0.95, 0.2743], ["C", 0.75, 0.25, 0.2743], ["C", 0.05, 0.35, 0.2743], ["C", 0.95, 0.65, 0.2743], ["C", 0.25, 0.75, 0.2743], ["Si", 0.0, 0.0, 0.2438], ["Si", 0.3, 0.1, 0.2438], ["Si", 0.2, 0.4, 0.2438], ["Si", 0.5, 0.5, 0.2438], ["Si", 0.4, 0.8, 0.2438], ["Si", 0.7, 0.9, 0.2438], ["Si", 0.6, 0.2, 0.2438], ["Si", 0.9, 0.3, 0.2438], ["Si", 0.8, 0.6, 0.2438], ["Si", 0.1, 0.7, 0.2438], ["C", 0.25, 0.25, 0.2134], ["C", 0.35, 0.95, 0.2134], ["C", 0.45, 0.65, 0.2134], ["C", 0.55, 0.35, 0.2134], ["C", 0.65, 0.05, 0.2134], ["C", 0.75, 0.75, 0.2134], ["C", 0.85, 0.45, 0.2134], ["C", 0.95, 0.15, 0.2134], ["C", 0.05, 0.85, 0.2134], ["C", 0.15, 0.55, 0.2134], ["Si", 0.1, 0.2, 0.1829], ["Si", 0.2, 0.9, 0.1829], ["Si", 0.3, 0.6, 0.1829], ["Si", 0.4, 0.3, 0.1829], ["Si", 0.5, 1.0, 0.1829], ["Si", 0.6, 0.7, 0.1829], ["Si", 0.7, 0.4, 0.1829], ["Si", 0.8, 0.1, 0.1829], ["Si", 0.9, 0.8, 0.1829], ["Si", 1.0, 0.5, 0.1829], ["C", 0.15, 0.05, 0.1524], ["C", 0.45, 0.15, 0.1524], ["C", 0.35, 0.45, 0.1524], ["C", 0.65, 0.55, 0.1524], ["C", 0.55, 0.85, 0.1524], ["C", 0.85, 0.95, 0.1524], ["C", 0.75, 0.25, 0.1524], ["C", 0.05, 0.35, 0.1524], ["C", 0.95, 0.65, 0.1524], ["C", 0.25, 0.75, 0.1524], ["Si", 0.0, 0.0, 0.1219], ["Si", 0.3, 0.1, 0.1219], ["Si", 0.2, 0.4, 0.1219], ["Si", 0.5, 0.5, 0.1219], ["Si", 0.4, 0.8, 0.1219], ["Si", 0.7, 0.9, 0.1219], ["Si", 0.6, 0.2, 0.1219], ["Si", 0.9, 0.3, 0.1219], ["Si", 0.8, 0.6, 0.1219], ["Si", 0.1, 0.7, 0.1219], ["C", 0.25, 0.25, 0.0914], ["C", 0.35, 0.95, 0.0914], ["C", 0.45, 0.65, 0.0914], ["C", 0.55, 0.35, 0.0914], ["C", 0.65, 0.05, 0.0914], ["C", 0.75, 0.75, 0.0914], ["C", 0.85, 0.45, 0.0914], ["C", 0.95, 0.15, 0.0914], ["C", 0.05, 0.85, 0.0914], ["C", 0.15, 0.55, 0.0914], ["Si", 0.0972, 0.2017, 0.0617], ["Si", 0.202, 0.8993, 0.0615], ["Si", 0.3039, 0.6026, 0.0597], ["Si", 0.4001, 0.304, 0.0621], ["Si", 0.497, 0.0011, 0.0622], ["Si", 0.5958, 0.6992, 0.0591], ["Si", 0.7036, 0.4014, 0.0593], ["Si", 0.8023, 0.0994, 0.0624], ["Si", 0.8996, 0.7964, 0.0617], ["Si", 0.9956, 0.4983, 0.0595], ["C", 0.1489, 0.0513, 0.0325], ["C", 0.4486, 0.1533, 0.0328], ["C", 0.3533, 0.4502, 0.0292], ["C", 0.6505, 0.5501, 0.0256], ["C", 0.5401, 0.8565, 0.0295], ["C", 0.8511, 0.9479, 0.0328], ["C", 0.7567, 0.2445, 0.0303], ["C", 0.045, 0.346, 0.0278], ["C", 0.9457, 0.6499, 0.0282], ["C", 0.2545, 0.7543, 0.0277], ["Si", 0.006, 0.9814, 0.0037], ["Si", 0.2922, 0.1226, 0.0046], ["Si", 0.1986, 0.4053, 0.0014], ["Si", 0.5065, 0.4722, 0.9954], ["Si", 0.3902, 0.8369, 0.994], ["Si", 0.6951, 0.9135, 0.0049], ["Si", 0.6034, 0.1896, 0.0043], ["Si", 0.9047, 0.2654, 0.9952], ["Si", 0.7923, 0.6289, 0.9939], ["Si", 0.1014, 0.697, 0.0009], ["O", 0.2804, 0.3814, 0.5814], ["Ba", 0.0719, 0.6176, 0.5579], ["O", 0.8491, 0.9474, 0.3856], ["O", 0.1225, 0.7216, 0.4114], ["O", 0.7853, 0.2642, 0.3871], ["O", 0.5321, 0.7442, 0.7324], ["O", 0.3484, 0.4543, 0.3875], ["Ba", 0.4973, 0.7221, 0.8004], ["Ba", 0.601, 0.6875, 0.9136], ["O", 0.9901, 0.6167, 0.8452], ["O", 0.8623, 0.3202, 0.9553], ["Ba", 0.2726, 0.793, 0.721], ["O", 0.9162, 0.7991, 0.5874], ["O", 0.1171, 0.0393, 0.3867], ["O", 0.771, 0.1582, 0.5845], ["Ba", 0.582, 0.4851, 0.713], ["Ba", 0.4347, 0.3374, 0.9037], ["O", 0.815, 0.5764, 0.9524], ["Ba", 0.7849, 0.3434, 0.5316], ["Ba", 0.8085, 0.3307, 0.6418], ["O", 0.5725, 0.1485, 0.4075], ["Ba", 0.848, 0.9666, 0.5398], ["O", 0.5202, 0.1008, 0.8893], ["O", 0.3897, 0.0329, 0.4914], ["Al", 0.3491, 0.9094, 0.636], ["Ba", 0.3855, 0.8701, 0.5474], ["O", 0.2139, 0.2648, 0.8626], ["Ba", 0.888, 0.7092, 0.4633], ["O", 0.3755, 0.7937, 0.4133], ["Ba", 0.9018, 0.4228, 0.7999], ["Ba", 0.2361, 0.5191, 0.8313], ["O", 0.1475, 0.5492, 0.9776], ["O", 0.0556, 0.3539, 0.3854], ["O", 0.5864, 0.8513, 0.3832], ["O", 0.0445, 0.0155, 0.8722], ["O", 0.9435, 0.5073, 0.4956], ["Ba", 0.2905, 0.2316, 0.67], ["O", 0.5563, 0.3164, 0.9782], ["Ba", 0.6475, 0.8702, 0.6851], ["O", 0.4653, 0.5715, 0.8634], ["O", 0.5303, 0.3447, 0.6472], ["Ba", 0.3001, 0.9765, 0.9024], ["O", 0.1071, 0.7907, 0.5006], ["Al", 0.3641, 0.4398, 0.54], ["Ba", 0.9645, 0.6032, 0.7003], ["O", 0.2289, 0.2674, 0.7384], ["O", 0.9126, 0.2852, 0.8658], ["O", 0.0027, 0.1506, 0.5071], ["Ba", 0.7899, 0.1163, 0.9088], ["O", 0.523, 0.3554, 0.535], ["Ba", 0.5113, 0.1882, 0.5925], ["O", 0.2743, 0.514, 0.6963], ["O", 0.307, 0.1687, 0.4116], ["Ba", 0.4588, 0.2637, 0.4658], ["O", 0.4167, 0.7888, 0.9522], ["O", 0.3874, 0.4871, 0.7725], ["O", 0.9094, 0.6357, 0.3868], ["O", 0.366, 0.6197, 0.5443], ["O", 0.6885, 0.8154, 0.5033], ["O", 0.4981, 0.836, 0.6152], ["Ba", 0.9898, 0.4824, 0.9085], ["O", 0.2755, 0.0296, 0.6038], ["O", 0.2484, 0.261, 0.978], ["O", 0.9607, 0.1102, 0.978], ["O", 0.0294, 0.192, 0.6562], ["Ba", 0.312, 0.1447, 0.7963], ["O", 0.7304, 0.6347, 0.6641], ["Ba", 0.7089, 0.6633, 0.5934], ["Ba", 0.0912, 0.2114, 0.5788], ["O", 0.2734, 0.4056, 0.4972], ["O", 0.6518, 0.0517, 0.9798], ["Ba", 0.0606, 0.3297, 0.4629], ["Ba", 0.3751, 0.5657, 0.6297], ["Ba", 0.0111, 0.9285, 0.6429], ["O", 0.3907, 0.9859, 0.6792], ["O", 0.6416, 0.5481, 0.3861], ["Ba", 0.1602, 0.9939, 0.4623], ["O", 0.4679, 0.533, 0.9559], ["O", 0.2862, 0.8733, 0.7992], ["O", 0.0479, 0.1628, 0.8024], ["O", 0.8245, 0.3916, 0.7293], ["Al", 0.0526, 0.1806, 0.8521], ["Ba", 0.0306, 0.8501, 0.8139], ["Ba", 0.5715, 0.9303, 0.4521], ["O", 0.0537, 0.8428, 0.9786], ["Al", 0.2471, 0.4496, 0.7422], ["O", 0.8882, 0.4588, 0.585], ["Ba", 0.98, 0.1644, 0.7297], ["Ba", 0.28, 0.6452, 0.4666], ["O", 0.2273, 0.7787, 0.6454], ["O", 0.1031, 0.5342, 0.7626], ["O", 0.3322, 0.9943, 0.9783], ["O", 0.9684, 0.8763, 0.7134], ["O", 0.7381, 0.7862, 0.9787]]}, "structure_after_r2scan": {"lattice_angstrom": [[8.708, 4.354, 0.0], [-4.354, 8.708, 0.0], [0.0, 0.0, 35.713]], "sites_fractional": [["Si", 0.9896, 0.9949, 0.3619], ["Si", 0.271, 0.1059, 0.3732], ["Si", 0.2037, 0.4023, 0.3641], ["Si", 0.4956, 0.4995, 0.3642], ["Si", 0.4242, 0.8108, 0.3717], ["Si", 0.715, 0.9028, 0.3592], ["Si", 0.6333, 0.2011, 0.3693], ["Si", 0.9135, 0.3051, 0.3616], ["Si", 0.7811, 0.5932, 0.3612], ["Si", 0.0673, 0.6909, 0.3708], ["C", 0.249, 0.2487, 0.3363], ["C", 0.3503, 0.9558, 0.3413], ["C", 0.4473, 0.6553, 0.3371], ["C", 0.5525, 0.3448, 0.3374], ["C", 0.6582, 0.0562, 0.3341], ["C", 0.75, 0.747, 0.3318], ["C", 0.8489, 0.4492, 0.3329], ["C", 0.9524, 0.1501, 0.3333], ["C", 0.045, 0.8419, 0.3359], ["C", 0.1452, 0.5544, 0.3372], ["Si", 0.1032, 0.1998, 0.3042], ["Si", 0.2017, 0.8982, 0.3073], ["Si", 0.2972, 0.6041, 0.3062], ["Si", 0.4013, 0.2963, 0.3061], ["Si", 0.499, 0.0038, 0.3068], ["Si", 0.5957, 0.7007, 0.3041], ["Si", 0.6979, 0.3973, 0.3043], ["Si", 0.8024, 0.1025, 0.3032], ["Si", 0.9011, 0.7971, 0.3034], ["Si", 0.0005, 0.502, 0.3043], ["C", 0.15, 0.05, 0.2743], ["C", 0.45, 0.15, 0.2743], ["C", 0.35, 0.45, 0.2743], ["C", 0.65, 0.55, 0.2743], ["C", 0.55, 0.85, 0.2743], ["C", 0.85, 0.95, 0.2743], ["C", 0.75, 0.25, 0.2743], ["C", 0.05, 0.35, 0.2743], ["C", 0.95, 0.65, 0.2743], ["C", 0.25, 0.75, 0.2743], ["Si", 0.0, 0.0, 0.2438], ["Si", 0.3, 0.1, 0.2438], ["Si", 0.2, 0.4, 0.2438], ["Si", 0.5, 0.5, 0.2438], ["Si", 0.4, 0.8, 0.2438], ["Si", 0.7, 0.9, 0.2438], ["Si", 0.6, 0.2, 0.2438], ["Si", 0.9, 0.3, 0.2438], ["Si", 0.8, 0.6, 0.2438], ["Si", 0.1, 0.7, 0.2438], ["C", 0.25, 0.25, 0.2134], ["C", 0.35, 0.95, 0.2134], ["C", 0.45, 0.65, 0.2134], ["C", 0.55, 0.35, 0.2134], ["C", 0.65, 0.05, 0.2134], ["C", 0.75, 0.75, 0.2134], ["C", 0.85, 0.45, 0.2134], ["C", 0.95, 0.15, 0.2134], ["C", 0.05, 0.85, 0.2134], ["C", 0.15, 0.55, 0.2134], ["Si", 0.1, 0.2, 0.1829], ["Si", 0.2, 0.9, 0.1829], ["Si", 0.3, 0.6, 0.1829], ["Si", 0.4, 0.3, 0.1829], ["Si", 0.5, 1.0, 0.1829], ["Si", 0.6, 0.7, 0.1829], ["Si", 0.7, 0.4, 0.1829], ["Si", 0.8, 0.1, 0.1829], ["Si", 0.9, 0.8, 0.1829], ["Si", 1.0, 0.5, 0.1829], ["C", 0.15, 0.05, 0.1524], ["C", 0.45, 0.15, 0.1524], ["C", 0.35, 0.45, 0.1524], ["C", 0.65, 0.55, 0.1524], ["C", 0.55, 0.85, 0.1524], ["C", 0.85, 0.95, 0.1524], ["C", 0.75, 0.25, 0.1524], ["C", 0.05, 0.35, 0.1524], ["C", 0.95, 0.65, 0.1524], ["C", 0.25, 0.75, 0.1524], ["Si", 0.0, 0.0, 0.1219], ["Si", 0.3, 0.1, 0.1219], ["Si", 0.2, 0.4, 0.1219], ["Si", 0.5, 0.5, 0.1219], ["Si", 0.4, 0.8, 0.1219], ["Si", 0.7, 0.9, 0.1219], ["Si", 0.6, 0.2, 0.1219], ["Si", 0.9, 0.3, 0.1219], ["Si", 0.8, 0.6, 0.1219], ["Si", 0.1, 0.7, 0.1219], ["C", 0.25, 0.25, 0.0914], ["C", 0.35, 0.95, 0.0914], ["C", 0.45, 0.65, 0.0914], ["C", 0.55, 0.35, 0.0914], ["C", 0.65, 0.05, 0.0914], ["C", 0.75, 0.75, 0.0914], ["C", 0.85, 0.45, 0.0914], ["C", 0.95, 0.15, 0.0914], ["C", 0.05, 0.85, 0.0914], ["C", 0.15, 0.55, 0.0914], ["Si", 0.097, 0.2013, 0.0613], ["Si", 0.2026, 0.8991, 0.0613], ["Si", 0.304, 0.6023, 0.0597], ["Si", 0.4004, 0.3032, 0.0619], ["Si", 0.4969, 0.0007, 0.0621], ["Si", 0.5964, 0.6991, 0.0589], ["Si", 0.7033, 0.4009, 0.0591], ["Si", 0.8027, 0.0992, 0.0623], ["Si", 0.8996, 0.7965, 0.0617], ["Si", 0.996, 0.4978, 0.0595], ["C", 0.1497, 0.0506, 0.0327], ["C", 0.4486, 0.1521, 0.0329], ["C", 0.3533, 0.4498, 0.0297], ["C", 0.6504, 0.5499, 0.0258], ["C", 0.5412, 0.8561, 0.03], ["C", 0.8514, 0.9478, 0.0331], ["C", 0.7568, 0.244, 0.0306], ["C", 0.0445, 0.346, 0.028], ["C", 0.9468, 0.6499, 0.0292], ["C", 0.2553, 0.7539, 0.0281], ["Si", 0.0065, 0.9816, 0.0041], ["Si", 0.293, 0.1197, 0.0042], ["Si", 0.1993, 0.4043, 0.0019], ["Si", 0.5049, 0.4724, 0.9955], ["Si", 0.3924, 0.8353, 0.9943], ["Si", 0.6958, 0.9121, 0.005], ["Si", 0.6042, 0.1885, 0.0046], ["Si", 0.9029, 0.2653, 0.9949], ["Si", 0.7956, 0.6268, 0.995], ["Si", 0.1016, 0.6969, 0.0015], ["O", 0.3119, 0.3772, 0.5794], ["Ba", 0.0964, 0.6064, 0.5563], ["O", 0.8493, 0.9473, 0.3857], ["O", 0.1271, 0.7159, 0.4112], ["O", 0.783, 0.2628, 0.3872], ["O", 0.5842, 0.7291, 0.7398], ["O", 0.3489, 0.4547, 0.3874], ["Ba", 0.541, 0.6984, 0.8073], ["Ba", 0.6118, 0.6787, 0.9155], ["O", 0.0053, 0.6051, 0.8468], ["O", 0.8584, 0.3162, 0.9548], ["Ba", 0.3264, 0.775, 0.7258], ["O", 0.9535, 0.7785, 0.5939], ["O", 0.1183, 0.0382, 0.3877], ["O", 0.7947, 0.139, 0.5886], ["Ba", 0.6229, 0.4731, 0.7153], ["Ba", 0.4633, 0.3182, 0.9046], ["O", 0.8256, 0.5736, 0.954], ["Ba", 0.8171, 0.3268, 0.5359], ["Ba", 0.8502, 0.2959, 0.646], ["O", 0.5684, 0.1449, 0.4064], ["Ba", 0.8863, 0.9475, 0.5445], ["O", 0.5512, 0.0792, 0.8862], ["O", 0.4097, 0.0219, 0.4941], ["Al", 0.4031, 0.891, 0.6414], ["Ba", 0.4748, 0.8544, 0.5503], ["O", 0.2458, 0.2438, 0.8655], ["Ba", 0.8862, 0.6969, 0.4642], ["O", 0.3771, 0.7982, 0.4143], ["Ba", 0.9191, 0.4075, 0.8027], ["Ba", 0.2583, 0.5085, 0.8345], ["O", 0.148, 0.5491, 0.9789], ["O", 0.0549, 0.3541, 0.3857], ["O", 0.5868, 0.8503, 0.3832], ["O", 0.0642, 0.003, 0.8766], ["O", 0.9581, 0.4962, 0.4967], ["Ba", 0.345, 0.2088, 0.6749], ["O", 0.5575, 0.317, 0.9795], ["Ba", 0.7035, 0.8561, 0.6929], ["O", 0.499, 0.5405, 0.8665], ["O", 0.5669, 0.3529, 0.6474], ["Ba", 0.3256, 0.9572, 0.8986], ["O", 0.0881, 0.7876, 0.4995], ["Al", 0.3897, 0.4448, 0.5383], ["Ba", 0.0144, 0.5809, 0.7071], ["O", 0.2927, 0.2435, 0.7438], ["O", 0.9435, 0.2722, 0.8667], ["O", 0.0226, 0.1494, 0.5106], ["Ba", 0.8149, 0.0985, 0.908], ["O", 0.5512, 0.3655, 0.5327], ["Ba", 0.5374, 0.1969, 0.5915], ["O", 0.3105, 0.4978, 0.7021], ["O", 0.3059, 0.1715, 0.4129], ["Ba", 0.4743, 0.2598, 0.4667], ["O", 0.4246, 0.7844, 0.9533], ["O", 0.4235, 0.4845, 0.7778], ["O", 0.9104, 0.6368, 0.3868], ["O", 0.3771, 0.6247, 0.542], ["O", 0.7025, 0.827, 0.5069], ["O", 0.539, 0.7918, 0.6222], ["Ba", 0.0004, 0.4757, 0.9098], ["O", 0.3401, 0.0168, 0.6095], ["O", 0.2489, 0.26, 0.979], ["O", 0.9623, 0.1109, 0.9787], ["O", 0.0817, 0.1726, 0.659], ["Ba", 0.3579, 0.1235, 0.804], ["O", 0.7892, 0.6198, 0.6734], ["Ba", 0.755, 0.63, 0.6058], ["Ba", 0.1325, 0.1985, 0.5818], ["O", 0.2941, 0.4075, 0.4963], ["O", 0.6525, 0.0506, 0.9803], ["Ba", 0.0804, 0.3235, 0.4635], ["Ba", 0.3892, 0.5514, 0.6321], ["Ba", 0.0567, 0.9081, 0.6487], ["O", 0.4526, 0.9666, 0.6845], ["O", 0.6416, 0.5477, 0.3863], ["Ba", 0.1765, 0.9884, 0.4655], ["O", 0.4635, 0.5289, 0.9559], ["O", 0.3232, 0.8501, 0.8143], ["O", 0.0869, 0.1335, 0.8058], ["O", 0.8605, 0.3615, 0.7316], ["Al", 0.083, 0.1644, 0.8547], ["Ba", 0.0607, 0.8444, 0.8164], ["Ba", 0.5865, 0.9292, 0.4522], ["O", 0.053, 0.842, 0.9796], ["Al", 0.2916, 0.4263, 0.7475], ["O", 0.9386, 0.4285, 0.5904], ["Ba", 0.0332, 0.15, 0.7344], ["Ba", 0.281, 0.6488, 0.4673], ["O", 0.2718, 0.7724, 0.6544], ["O", 0.1372, 0.4873, 0.7684], ["O", 0.3339, 0.9908, 0.9783], ["O", 0.0142, 0.8628, 0.7209], ["O", 0.74, 0.7828, 0.9798]]}, "definitions": "The barrier for holes is the channel's valence edge less the insulator's, and that for electrons is the insulator's conduction edge less the channel's. By our own rule, the glass's valence edge passes over one filled level for every 20 anions, which in oxides usually puts it 0.2 to 0.7 eV under the highest, and with nitrogen can put it further. Its conduction edge passes over up to as many empty levels that are spread over fewer than ten atoms.", "run_times": ["r²SCAN and HSE06 on the channel's crystal in our DFT code (8 atoms): 9 s on 16 vCPUs (AMD EPYC).", "melt, quench and vibrations of the glass with PET-MAD, 6 runs (90 atoms): 2,175 to 2,946 s each on 4 vCPUs (AMD EPYC).", "r²SCAN relaxation of the glass in our DFT code, 6 runs (90 atoms): 245 to 1,020 s each on 16 vCPUs (AMD EPYC, Intel Xeon).", "levels of the glass in our DFT code, once with HSE06 and twice with dielectric-dependent PBE0, 6 runs (90 atoms): 290 to 783 s each on 16 vCPUs (AMD EPYC, Intel Xeon).", "melt and quench of the insulator on the channel with PET-MAD, 10 runs (224 atoms): 1,089 to 1,549 s each on 16 vCPUs (AMD EPYC).", "r²SCAN relaxation of the stack in our DFT code, 10 runs (224 atoms): 145 to 500 s each on 16 vCPUs (AMD EPYC, Intel Xeon)."]}